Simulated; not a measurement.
{"formula": "RbBeCrTe3", "space_group": "Cmcm", "property": "band gap", "method": {"name": "HSE06, without phonons or spin–orbit coupling", "program": "dft", "known_error": "In our tests HSE06 left no gap in two magnets that are measured to have one of about 1 eV or more."}, "notes": ["The calculation keeps the crystal's symmetry, so it could miss a gap that needs orbitals or charges to order, or atoms to pair.", "The remaining notes are on the crystal's structure and ground state.", "r²SCAN+rVV10 can give a metal moments that are too large, or that the real one lacks, and can choose the wrong order."], "caution": "The crystal's structure or ground state is in some doubt; see the notes after the results.", "values": {"band_gap_eV": 0.0}, "structure": {"cell": {"a": 4.02, "b": 15.944, "c": 10.725}, "sites": [["Rb", "4c", 0, 0.2536, 0.25], ["Be", "4c", 0, 0.5379, 0.25], ["Cr", "4a", 0, 0, 0], ["Te", "4c", 0, 0.9446, 0.25], ["Te", "8f", 0, 0.3859, 0.5529]], "relaxed_in": "r²SCAN+rVV10", "starting_structure": "a calculated one from the Open Quantum Materials Database"}, "ground_state": {"method": "r²SCAN+rVV10", "program": "dft", "energy_above_hull_meV_per_atom": 14, "band_gap_eV": 0.0, "band_gap_with_spin_orbit_eV": 0.0, "magnetic_order": "ferromagnetic", "kind_of_order_is_decided_in_this_method": false}, "notes_on_the_results": {"notes": ["The valence and conduction bands overlap, by at least 0.48 eV.", "It isn't counted as a half-metal in HSE06: the minority spin has a gap of 2.22 eV, but the Fermi level lies at or beyond its lower edge.", "The remaining notes are on the crystal's structure and ground state.", "The magnetic order is undecided, since the lowest states are too close to rank with confidence."]}, "run_times": {"this_property": ["HSE06 single point with band energies (12 atoms, 81 k-points, bands at 8 k-points, spin-polarised): 2.5 min on 16 vCPUs (Intel Xeon).", "HSE06 single point with band energies (12 atoms, 81 k-points, bands at 8 k-points, spin-polarised): 90 s on 32 vCPUs (Intel Xeon).", "PBEsol+U single point, 2 runs (12 atoms, 10 k-points, spin-polarised): 10 to 11 s each on 4 vCPUs (Intel Xeon).", "PBEsol+U search for the lowest filling of the orbitals (12 atoms, 10 k-points, spin-polarised, light settings): 1.8 min on 4 vCPUs (Intel Xeon).", "Together these used 96 vCPU-minutes."]}}